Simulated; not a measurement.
{"material": "amorphous SiO₂/largely crystalline HfO₂ with an oxide layer of 75% Ta and 25% Pr", "family": "dipole layers between amorphous silica and largely crystalline hafnia", "design": {"dopant": "Pr", "codopant": "Ta", "share": 75}, "added_cations_1e14_per_cm2": {"Pr": 1.81, "Ta": 5.44}, "method": "Learned potentials made this structure. NEP89 quenched the two films, and PET-MAD relaxed them, and then, with every mass set to 25 u, melted the middle of the stack at 5000 K, held it at 3200 K for 4.5 ps, cooled it to 1400 K in 9 ps and then to 100 K, and relaxed it. r²SCAN in our DFT code at 500 eV (PAW, Γ point, dipole correction) then relaxed it for up to 12 steps, towards 0.12 eV/Å. Atoms tagged 0 stayed where the potentials put them, and those tagged 2 moved as one body. The undoped stacks' and crystalline oxides' values were calculated beforehand in our DFT code, with the same PAW files. A threshold shift is the vacuum step of a blank, which is the same stack with a layer of HfO₂, less this stack's. The learned potential is poor for open 4f shells, so it melted La in place of Pr, and only the DFT relaxation tells the two apart. There Pr is trivalent, with its 4f electrons held in the core, so their levels are left out of the gap.", "check_against_measurements": "This method missed its check: for six elements, differences between mean shifts were 0.32 V off, where 0.25 was allowed and predicting no change gives 0.44. That supports a large change's direction, and not its size. The other quantities are unchecked. No measured shift was compared for Pr.", "limits": "There is no silicon channel, gate metal or fixed charge, and the layer was put at the interface by hand. The potentials have no explicit long-range electrostatics. PET-MAD's energies favour large dipoles more than r²SCAN's do, so it probably exaggerates differences between layers. The slab's free faces can set its gap. The melt's height is fixed by an assumed volume for each oxide, which the added thickness mostly repeats.", "note": "This is one small glass. Its step scatters from glass to glass by 0.6 to 1.2 V, depending on the layer, so only the mean of many is a prediction. A state's shares are as our DFT code divides it among the atoms, and another division would give other shares.", "caution": "Some of these results are doubtful; see the notes after them.", "zero_of_the_shifts": "The blank only adds HfO₂ to HfO₂, which should shift nothing, yet its vacuum step lies 0.26 ± 0.05 V from that of the stack with no layer, for an unknown cause. So the zero of these shifts is unsure by about that much, and those from the blank were mostly more negative than the measured ones. This layer's mean shift is negative from the blank and positive from the stack with no layer, so the calculation doesn't show which way it moves a threshold.", "threshold_shift_of_all_cells_V": {"mean": -0.26, "standard_error": 0.074, "cells": 127, "mean_from_the_stack_with_no_layer": 0.009}, "r2SCAN": {"vacuum_step_hafnia_less_silica_eV": -0.829, "slab_gap_eV": 3.692, "highest_filled_state_shares": {"O": 0.95, "Si": 0.0, "Hf": 0.05, "Pr": 0.0, "Ta": 0.0}, "lowest_empty_state_shares": {"O": 0.35, "Si": 0.01, "Hf": 0.04, "Pr": 0.01, "Ta": 0.59}, "threshold_shift_V": -0.76, "largest_force_left_eV_per_angstrom": 0.086, "dopants": {"Pr": {"effective_coordination_number": 4.89, "oxygen_bond_angstrom": 2.421, "share_of_its_oxygens_on_Si": 0.3, "share_of_its_oxygens_on_Hf": 0.3}, "Ta": {"effective_coordination_number": 4.72, "oxygen_bond_angstrom": 1.913, "share_of_its_oxygens_on_Si": 0.24, "share_of_its_oxygens_on_Hf": 0.48}}, "Si_O_Si_bridges": 45, "oxygens_on_one_Si": 7, "O_O_bonds": 0}, "structure_from_the_learned_potentials": {"cell_angstrom": [10.5, 10.5, 30.0], "elements": "O Si O O Si O O O O O O O Si Si O O Si Si O O Si O O O O O O Si Si O Si Si O Si Si Si O Si O O O Si Si O O O O O Si Si O O Si Si O O O O O O Si O O O O Si O O O O Si O O O O Hf O O Hf O O O O O O O Hf O O O O O O Hf O O O O Hf O O O Hf Hf O O Hf Hf O O O O O O O O Hf O Hf O Hf Hf O Hf O Hf O Hf O Hf Hf O Hf O O Hf O Hf Hf O O Hf O Hf Pr O Ta Ta O O O Ta O Ta Ta O O O O O O O Ta Pr O O O O O O", "tags": "11101010001001110000010010011111101100010101111100010010000101001011001012222211221111222121212211221211112221111112122212222121211121212221121111111111111111111111111111", "positions_angstrom": [[2.202, 5.18, 10.414], [3.114, 10.192, 11.672], [10.38, 1.452, 10.597], [10.174, 3.996, 5.356], [5.142, 1.59, 11.751], [6.128, 1.006, 5.834], [5.55, 1.618, 10.207], [4.032, 7.667, 8.457], [0.287, 7.834, 7.672], [8.171, 8.088, 8.021], [5.881, 0.377, 12.529], [9.475, 1.37, 5.747], [5.433, 10.312, 6.728], [3.064, 4.066, 9.59], [9.943, 8.728, 9.995], [8.819, 10.44, 12.233], [9.619, 8.668, 8.421], [2.504, 10.096, 6.99], [2.319, 4.42, 5.734], [2.261, 8.677, 6.187], [0.765, 8.012, 6.127], [6.921, 7.006, 10.126], [1.303, 0.606, 6.617], [10.314, 9.224, 5.516], [0.026, 8.27, 12.407], [5.412, 8.695, 6.41], [7.575, 3.194, 5.658], [1.906, 4.887, 12.016], [5.524, 9.494, 13.309], [4.472, 4.086, 10.401], [6.624, 7.007, 11.742], [8.849, 1.274, 11.205], [10.21, 4.016, 9.928], [4.936, 7.294, 7.153], [4.81, 4.414, 11.961], [0.719, 2.809, 10.486], [6.409, 2.52, 7.96], [6.594, 1.3, 9.021], [6.242, 6.45, 7.6], [2.083, 2.74, 9.598], [8.523, 5.543, 8.58], [0.721, 8.672, 11.009], [10.264, 0.127, 6.401], [7.975, 1.02, 9.824], [1.171, 3.368, 11.958], [4.931, 9.999, 14.894], [5.97, 5.545, 12.102], [5.667, 8.191, 12.285], [9.132, 2.937, 6.064], [0.816, 5.0, 5.988], [6.099, 10.469, 8.211], [1.887, 7.832, 10.209], [6.217, 2.586, 6.335], [9.75, 4.507, 8.453], [0.796, 5.737, 12.731], [9.269, 3.171, 7.668], [0.504, 5.069, 7.586], [4.152, 6.164, 6.276], [0.719, 6.55, 5.424], [3.969, 9.358, 10.568], [3.755, 4.588, 6.507], [3.542, 1.243, 11.756], [2.544, 9.824, 8.582], [3.454, 4.271, 8.071], [1.539, 10.03, 11.42], [7.463, 6.754, 8.593], [5.372, 2.999, 12.526], [8.466, 2.611, 11.983], [3.888, 0.28, 6.587], [4.923, 3.544, 6.008], [3.124, 8.579, 9.432], [9.679, 10.195, 7.864], [9.326, 9.915, 18.634], [2.763, 2.463, 22.624], [0.037, 2.455, 22.819], [4.167, 7.705, 23.114], [2.795, 0.706, 24.575], [8.047, 0.707, 24.576], [2.711, 0.791, 18.601], [1.995, 8.649, 15.577], [0.031, 5.952, 22.823], [8.041, 4.206, 24.59], [3.879, 7.644, 20.938], [6.554, 3.976, 20.145], [3.408, 4.828, 12.698], [10.44, 0.925, 16.503], [9.414, 4.202, 23.114], [2.791, 4.204, 24.585], [0.356, 0.7, 24.634], [2.094, 3.318, 16.245], [2.755, 5.949, 22.627], [6.947, 2.045, 18.491], [8.004, 5.949, 22.629], [7.242, 6.881, 18.6], [8.014, 2.465, 22.629], [0.038, 9.45, 22.815], [10.384, 3.096, 14.542], [6.915, 8.672, 19.514], [1.505, 2.454, 24.207], [8.044, 7.703, 24.58], [4.493, 1.814, 18.458], [5.603, 7.709, 24.644], [4.24, 6.048, 16.922], [8.441, 9.574, 20.452], [10.353, 4.5, 17.275], [1.269, 4.814, 19.776], [4.167, 4.206, 23.114], [6.756, 2.458, 24.211], [5.284, 9.454, 22.822], [1.891, 9.364, 18.553], [9.486, 0.872, 21.061], [9.287, 6.593, 18.779], [9.322, 7.818, 21.046], [7.373, 4.878, 17.767], [6.966, 0.599, 20.508], [0.353, 7.703, 24.639], [5.517, 3.662, 18.428], [5.607, 0.706, 24.637], [9.419, 7.701, 23.111], [5.6, 4.206, 24.643], [5.787, 0.195, 18.847], [4.173, 0.708, 23.11], [2.792, 7.702, 24.582], [6.751, 5.955, 24.214], [5.288, 2.458, 22.821], [7.803, 2.545, 20.44], [5.28, 5.957, 22.828], [2.442, 9.039, 20.52], [2.762, 9.453, 22.626], [3.146, 5.785, 20.391], [10.219, 6.06, 20.424], [1.573, 2.478, 18.721], [1.504, 9.45, 24.206], [1.609, 0.622, 20.457], [8.014, 9.453, 22.627], [0.442, 2.251, 20.453], [0.35, 4.201, 24.64], [9.424, 0.702, 23.109], [6.754, 9.454, 24.209], [3.524, 4.538, 18.59], [5.088, 4.376, 16.558], [1.5, 5.95, 24.211], [4.023, 4.29, 21.092], [8.676, 1.125, 17.552], [9.309, 4.547, 12.877], [5.267, 6.334, 18.609], [2.934, 10.056, 15.026], [6.163, 8.908, 16.157], [6.977, 9.137, 14.19], [1.778, 0.793, 14.11], [4.027, 10.285, 19.927], [8.636, 4.348, 16.481], [7.111, 10.427, 17.076], [1.012, 1.995, 15.39], [1.695, 4.347, 17.814], [5.066, 7.386, 15.717], [8.057, 7.165, 12.533], [9.577, 8.873, 14.948], [9.408, 2.32, 19.077], [1.387, 7.258, 20.396], [7.5, 7.72, 16.884], [8.508, 5.299, 14.95], [8.905, 8.827, 13.274], [0.18, 8.487, 17.164], [2.164, 6.096, 17.142], [3.639, 9.509, 13.083], [9.524, 4.059, 20.987], [2.708, 0.688, 16.513], [8.257, 2.587, 16.183], [4.915, 9.359, 17.499]]}, "structure_after_r2SCAN": {"cell_angstrom": [10.5, 10.5, 30.0], "elements": "O Si O O Si O O O O O O O Si Si O O Si Si O O Si O O O O O O Si Si O Si Si O Si Si Si O Si O O O Si Si O O O O O Si Si O O Si Si O O O O O O Si O O O O Si O O O O Si O O O O Hf O O Hf O O O O O O O Hf O O O O O O Hf O O O O Hf O O O Hf Hf O O Hf Hf O O O O O O O O Hf O Hf O Hf Hf O Hf O Hf O Hf O Hf Hf O Hf O O Hf O Hf Hf O O Hf O Hf Pr O Ta Ta O O O Ta O Ta Ta O O O O O O O Ta Pr O O O O O O", "tags": "11101010001001110000010010011111101100010101111100010010000101001011001012222211221111222121212211221211112221111112122212222121211121212221121111111111111111111111111111", "positions_angstrom": [[2.237, 5.166, 10.419], [3.124, 10.186, 11.632], [10.394, 1.441, 10.57], [10.174, 3.996, 5.356], [5.165, 1.558, 11.754], [6.128, 1.006, 5.834], [5.561, 1.615, 10.21], [4.032, 7.667, 8.457], [0.287, 7.834, 7.672], [8.171, 8.088, 8.021], [5.895, 0.324, 12.504], [9.475, 1.37, 5.747], [5.433, 10.312, 6.728], [3.084, 4.048, 9.591], [9.955, 8.707, 9.991], [8.85, 10.395, 12.185], [9.619, 8.668, 8.421], [2.504, 10.096, 6.99], [2.319, 4.42, 5.734], [2.261, 8.677, 6.187], [0.765, 8.012, 6.127], [6.925, 6.986, 10.117], [1.303, 0.606, 6.617], [10.314, 9.224, 5.516], [0.087, 8.231, 12.388], [5.412, 8.695, 6.41], [7.575, 3.194, 5.658], [1.948, 4.865, 12.019], [5.558, 9.422, 13.256], [4.495, 4.051, 10.395], [6.665, 6.947, 11.73], [8.867, 1.242, 11.181], [10.22, 4.016, 9.926], [4.936, 7.294, 7.153], [4.848, 4.367, 11.954], [0.73, 2.798, 10.472], [6.409, 2.52, 7.96], [6.594, 1.3, 9.021], [6.242, 6.45, 7.6], [2.094, 2.729, 9.586], [8.523, 5.543, 8.58], [0.746, 8.655, 10.986], [10.264, 0.127, 6.401], [7.98, 1.001, 9.805], [1.19, 3.352, 11.943], [4.947, 9.797, 14.825], [6.021, 5.485, 12.081], [5.682, 8.116, 12.25], [9.132, 2.937, 6.064], [0.816, 5.0, 5.988], [6.099, 10.469, 8.211], [1.913, 7.811, 10.198], [6.217, 2.586, 6.335], [9.75, 4.507, 8.453], [0.858, 5.713, 12.756], [9.269, 3.171, 7.668], [0.504, 5.069, 7.586], [4.152, 6.164, 6.276], [0.719, 6.55, 5.424], [4.0, 9.372, 10.528], [3.755, 4.588, 6.507], [3.562, 1.229, 11.755], [2.544, 9.824, 8.582], [3.454, 4.271, 8.071], [1.553, 10.03, 11.353], [7.463, 6.754, 8.593], [5.396, 2.957, 12.538], [8.475, 2.569, 11.962], [3.888, 0.28, 6.587], [4.923, 3.544, 6.008], [3.132, 8.581, 9.424], [9.679, 10.195, 7.864], [9.434, 9.738, 18.468], [2.894, 2.31, 22.448], [0.168, 2.302, 22.642], [4.298, 7.552, 22.938], [2.926, 0.554, 24.399], [8.178, 0.554, 24.399], [2.812, 0.642, 18.44], [2.022, 8.499, 15.488], [0.162, 5.799, 22.647], [8.172, 4.053, 24.413], [4.0, 7.495, 20.77], [6.667, 3.798, 19.988], [3.451, 4.788, 12.692], [10.549, 0.856, 16.381], [9.545, 4.049, 22.938], [2.922, 4.051, 24.408], [0.487, 0.547, 24.457], [2.22, 3.227, 16.073], [2.886, 5.796, 22.451], [7.054, 1.852, 18.35], [8.135, 5.797, 22.452], [7.35, 6.688, 18.493], [8.145, 2.313, 22.452], [0.169, 9.297, 22.639], [10.43, 3.015, 14.473], [7.031, 8.502, 19.374], [1.636, 2.302, 24.03], [8.175, 7.55, 24.403], [4.602, 1.627, 18.297], [5.734, 7.557, 24.468], [4.358, 5.862, 16.769], [8.554, 9.412, 20.294], [10.454, 4.33, 17.148], [1.413, 4.633, 19.647], [4.298, 4.053, 22.937], [6.887, 2.305, 24.035], [5.415, 9.301, 22.646], [1.997, 9.222, 18.396], [9.602, 0.717, 20.882], [9.454, 6.467, 18.59], [9.438, 7.653, 20.867], [7.518, 4.702, 17.679], [7.081, 0.426, 20.363], [0.484, 7.55, 24.463], [5.63, 3.454, 18.276], [5.738, 0.553, 24.46], [9.55, 7.548, 22.935], [5.731, 4.053, 24.466], [5.895, 0.006, 18.714], [4.304, 0.555, 22.934], [2.923, 7.55, 24.405], [6.882, 5.802, 24.038], [5.419, 2.306, 22.645], [7.923, 2.374, 20.277], [5.411, 5.805, 22.652], [2.566, 8.89, 20.357], [2.892, 9.3, 22.45], [3.3, 5.635, 20.192], [10.365, 5.908, 20.248], [1.679, 2.328, 18.546], [1.635, 9.297, 24.03], [1.723, 0.48, 20.295], [8.145, 9.3, 22.45], [0.553, 2.109, 20.266], [0.481, 4.049, 24.464], [9.555, 0.549, 22.932], [6.885, 9.302, 24.032], [3.653, 4.356, 18.396], [5.266, 4.211, 16.423], [1.631, 5.797, 24.034], [4.165, 4.149, 20.906], [8.773, 0.943, 17.386], [9.39, 4.483, 12.854], [5.362, 6.197, 18.456], [2.947, 9.902, 14.916], [6.242, 8.72, 16.052], [7.038, 9.08, 14.105], [1.778, 0.637, 13.99], [4.134, 10.124, 19.78], [8.732, 4.156, 16.359], [7.195, 10.239, 16.942], [1.105, 1.896, 15.257], [1.801, 4.198, 17.666], [5.188, 7.185, 15.56], [8.112, 7.104, 12.489], [9.614, 8.786, 14.918], [9.512, 2.145, 18.891], [1.508, 7.104, 20.192], [7.578, 7.531, 16.791], [8.548, 5.182, 14.881], [8.955, 8.782, 13.239], [0.272, 8.216, 17.116], [2.264, 5.979, 17.071], [3.651, 9.44, 12.998], [9.648, 3.891, 20.804], [2.782, 0.597, 16.358], [8.295, 2.41, 16.046], [4.992, 9.168, 17.383]]}, "notes_on_the_results": {"known_limit": "Where our DFT code holds a lanthanide's 4f shell in the core, it uses pslibrary's PAW files with an added f projector. That projector was set by agreement with VASP, so a repeat in VASP isn't wholly independent. "}, "run_times": ["melt and quench of 2 cells with the learned potential PET-MAD, 64 runs (170 atoms): 3,091 to 5,997 s each on 4 vCPUs (AMD EPYC, Intel Xeon).", "r²SCAN relaxation in our DFT code, 128 runs (170 atoms): 136 to 836 s each on 16 vCPUs (AMD EPYC, Intel Xeon).", "HSE06 single point in our DFT code, 4 runs (170 atoms): 491 to 578 s each on 16 vCPUs (AMD EPYC)."]}